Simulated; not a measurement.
{"fragment": "SiH2I", "formula": "SiH2I", "covered_by": "dmap*, 3 in the cell, or 1.9 a nm²", "abbreviations": {"dmap": "1-dimethylamino-2-propoxide, C5H12NO"}, "face": "NiSi(111)", "about": "Part of a network of reactions for the thermal atomic layer deposition of NiSi on itself. The slab was cut from the crystal at rev-vdW-DF2's lattice (a = 5.156, b = 3.364, c = 5.600 Å), and is 8.2 Å thick, with its lowest 57% of atoms held and Ni and Si outermost. In rev-vdW-DF2 it had the lowest surface energy, by only 1 to 3%, of 39 endings of 9 low-index faces that aren't polar, each in its smallest cell, at chemical potentials midway between those of the film's equilibria with its two neighbouring solids. In rev-vdW-DF2's tests of this slab with Cl, CO and an adatom, a finer k-mesh than the energies' moved an energy of adsorption by up to 0.01 eV (0.8%), a wider cell (where the site was the same) by 0.009 eV (0.7%), and more held layers by 0.03 eV (2.3%), where the percentages are of those energies' mean size.", "method": "Plane-wave PAW DFT in our DFT code. rev-vdW-DF2 made the structures and vibrations, from starts that learned potentials proposed, and r²SCAN+rVV10, optB88-vdW and RPBE are single points on those structures. optB88-vdW is close kin to rev-vdW-DF2, so their agreement shows little. RPBE has no dispersion, so it binds large fragments too weakly, to the slab and to each other. A star marks what is adsorbed. Energies are electronic, with no zero-point energy unless they say so. PET-MAD ran with D3 dispersion. The slab is Ni56Si64, with its lowest 68 atoms held, in a cell of 1.54 nm² by 27.5 Å, with a dipole correction. Its k-mesh is 2×2 shifted for structures and 3×3 shifted for energies, which are extrapolated from a Gaussian smearing of 0.2 eV. Each energy had a search for lower electronic states. rev-vdW-DF2's also tested for a magnet, and the other methods have spin only where it found one. In a bond or a structure the slab's atoms are marked (s) and the layer's (l), and z is from the slab's highest atom under the layer alone. Atoms count as bonded within 1.22 times the sum of their covalent radii plus 0.1 Å, and hollows of different stacking aren't told apart. Wavenumbers are with the slab held still, so by the reduced mass the stretch of a bond to one of its atoms is too low, by up to about half where that atom is much the lighter. The layer is held still too, so the stretch of a heavy atom's bond to one of its light atoms can be several times too low. The layer's copies are spectators, and whatever the equation names is added to them. Every structure has that same count, which stay whole on the slab but are arranged anew, and its energy is taken against the layer alone, as its own search arranged it, which needn't be the lowest way. What is added can squeeze the spectators into the rest of a small cell, which can cost more than on a wide face at this coverage. Only a metal atom that is added, bare or in a complex, may bond to spectators, and not if one of its ligands is their like. Any other bond to one counts as another species, and so as another step. Whether such a layer would form, or last at a process's temperature, isn't tested here.", "the_layer_alone_in_rev-vdW-DF2": {"copies_by_their_bonds": {"N to 1 Si; O to 1 Si": 3}}, "known_errors": ["Against 9 binding energies of H, O and small molecules on Ru, Rh and Ir, derived from measurements, the mean absolute error was 0.33 eV (29% of the mean size) in rev-vdW-DF2, 0.49 (43%) in r²SCAN+rVV10, 0.33 (29%) in optB88-vdW and 0.29 (25%) in RPBE. In rev-vdW-DF2, all of them were too strong. RPBE's error is mostly that of NH₃ and two alkanes, which it binds too weakly or not at all. In rev-vdW-DF2, 7 differences between them of over 0.2 eV (0.61 on average) were 25% off, and 100% had the right sign. So rev-vdW-DF2 missed our pass mark (0.2 eV and 25%, with differences under 50% off and 85% right in sign). Trends between faces are barely tested. No measured case had a halogen, a precursor or a large ligand, or was on Mo or a compound.", "That check is of clean faces. Among spectators only two values were checked, water's binding among O on Ru and CO's barrier to burning among O on Rh (with 0.44 of a layer, against the measured 0.5), and the mean absolute error was 0.18 eV (20% of the mean size) in rev-vdW-DF2, 0.33 (37%) in r²SCAN+rVV10, 0.18 (21%) in optB88-vdW and 0.27 (30%) in RPBE. These are too few for a pass.", "A lower arrangement may exist. A fragment that is no step's reactant has seldom had such a start.", "Of 161 random states and tops on covered faces, a search twice as long from another seed found one lower by over 0.1 eV for 29 (18%), by 1.12 eV at most, and only a higher one for 25. It found one for 1 of the 2 that had none.", "In 14 random cases with no spin in the narrower cells, VASP's r²SCAN+rVV10 gave the saddles' heights over their two ends within 0.008 eV of this program's on average (1.0% of their mean size), and 0.04 eV at worst."], "search": "The learned potential PET-MAD relaxed 64 starts, and then 32 changes to the lowest. Some were set aside, as it broke up (5 starts); it bonded to a spectator (1 start). Another learned potential relaxed the lowest again. DFT relaxed 4 of the proposed structures.", "reaction": "SiH4(g) + HI(g) → SiH2I* + 1.5 H2(g)", "its_energy_eV": {"covered": {"rev-vdW-DF2": -1.84, "r²SCAN+rVV10": -1.93, "optB88-vdW": -2.01, "RPBE": -1.53, "range": "0.48 eV, 26% of their mean size (0.17 eV without RPBE)", "signs": "agree"}, "clean": {"rev-vdW-DF2": -1.83, "r²SCAN+rVV10": -1.95, "optB88-vdW": -1.88, "RPBE": -1.16}}, "rise_from_the_clean_face_eV": {"rev-vdW-DF2": 0.0, "r²SCAN+rVV10": 0.03, "optB88-vdW": -0.12, "RPBE": -0.37, "range": "0.40 eV, 308% of their mean size (0.15 eV without RPBE)", "signs": "too near zero to tell"}, "in_rev-vdW-DF2": {"bonded": "Si to 1 Si", "bonded_on_the_clean_face": "Si to 1 Si", "bonds_to_the_slab_Å": {"Si1–Si(s)": [2.34]}, "own_bonds_Å": {"Si1–H2": 1.5, "Si1–H3": 1.5, "Si1–I4": 2.53}, "bader_charge_e": -0.3, "bader_charges_e": {"Si1": 1.56, "H2": -0.64, "H3": -0.64, "I4": -0.57}, "work_function_eV": {"the_layer_alone": 2.56, "with_it": 3.4}, "wavenumbers_cm-1": "13 28 55 95 263 327 416 592 692 886 2103 2123", "to_the_nearest_spectators_Å": ["H2–H(l) 2.40", "I4–H(l) 3.41", "Si1–O(l) 3.50"], "structure_Å": "Si1 0.00 0.00 2.18; H2 1.19 0.80 2.61; H3 -1.23 0.76 2.58; I4 0.00 -1.99 3.73; Si(s) 0.16 -0.71 -0.05; H(l) 2.77 1.37 4.33; H(l) 1.53 -4.47 1.96; O(l) -3.20 -1.13 1.34"}, "notes": ["Some of the clean face's values are from a cell of another width."], "run_times": ["a search for a fragment's layers with the learned potential PET-MAD (272 atoms): 9,160 s on 16 vCPUs (AMD EPYC).", "anneals by molecular dynamics, and relaxations with a learned potential, and not DFT (177 atoms): 153 s on one shared H100.", "relaxations with a learned potential, and not DFT, 2 runs (177 to 181 atoms): 2 s each on one shared H100.", "rev-vdW-DF2 relaxation of a slab in our DFT code, 8 runs (177 to 181 atoms): 172 to 751 s each on 16 vCPUs (AMD EPYC, Intel Xeon).", "rev-vdW-DF2 single point on a slab in our DFT code, with a search for lower electronic states, 4 runs (177 to 181 atoms): 72 to 1,631 s each on 16 vCPUs (AMD EPYC, Intel Xeon).", "a search for a fragment's poses with the learned potential PET-MAD (124 atoms): 361 s on 16 vCPUs (Intel Xeon).", "a search for a fragment's poses among spectators with the learned potential PET-MAD (181 atoms): 671 s on 16 vCPUs (AMD EPYC).", "r²SCAN+rVV10 single point on a slab in our DFT code, with a search for lower electronic states, 2 runs (177 to 181 atoms): 299 to 1,168 s each on 16 vCPUs (AMD EPYC, Intel Xeon).", "optB88-vdW single point on a slab in our DFT code, with a search for lower electronic states, 2 runs (177 to 181 atoms): 100 to 128 s each on 16 vCPUs (AMD EPYC, Intel Xeon).", "RPBE single point on a slab in our DFT code, with a search for lower electronic states, 2 runs (177 to 181 atoms): 87 to 108 s each on 16 vCPUs (AMD EPYC, Intel Xeon).", "rev-vdW-DF2 force constants of an adsorbate by finite differences in our DFT code (181 atoms): 695 s on 16 vCPUs (AMD EPYC)."]}